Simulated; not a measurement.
{"formula": "CsNiPdF5", "space_group": "Imma", "property": "refractive index and optical absorption", "method": {"name": "r²SCAN+U by independent particles, moved to HSE06's gap, without excitons, local fields, phonons or spin–orbit coupling", "program": "dft", "known_error": "We have no test on magnets, and in our tests on 54 other crystals with direct gaps over 1.2 eV, it missed the refractive index measured below the gap by 3% on average."}, "notes": ["The onsets share the error of HSE06's gap. In our tests on 44 magnetic insulators of 3d metals, HSE06 missed the measured gap, mostly an edge of absorption, by 0.7 eV on average, and was usually too wide.", "The remaining notes are on the crystal's structure and ground state.", "In our tests on five chlorides and bromides, the gap in r²SCAN with a U was up to 1.5 eV too narrow. We have tested no fluoride, whose gap may be several eV too narrow.", "r²SCAN+U can choose the wrong magnetic order, or give one to a crystal that really has none."], "caution": "Some of these results are doubtful; see the notes after them.", "values": {"refractive_index_at_long_wavelengths": 1.64, "electronic_permittivity": 2.69, "refractive_index_at_589_nm": 1.66, "refractive_index_at_589_nm_by_polarisation": {"along a": 1.63, "along b": 1.68, "along c": 1.68}, "birefringence_at_long_wavelengths": 0.048, "birefringence_at_589_nm": 0.056, "abbe_number": 34, "onset_of_direct_absorption_at_1_per_μm_eV": 3.23, "onset_above_band_gap_eV": 0.28, "onset_of_direct_absorption_at_10_per_μm_eV": 5.34, "direct_absorption_at_589_nm_per_μm": 0, "efficiency_of_an_ideal_solar_cell_0.5_μm_thick_by_direct_absorption_percent": 1.7}, "structure": {"cell": {"a": 6.464, "b": 7.544, "c": 10.553}, "sites": [["Cs", "4e", 0, 0.25, 0.6179], ["Ni", "4a", 0, 0, 0], ["Pd", "4c", 0.25, 0.25, 0.25], ["F", "4e", 0, 0.25, 0.9308], ["F", "16j", 0.2291, 0.0638, 0.1196]], "relaxed_in": "r²SCAN+U (U = 2.4 eV on Ni)", "starting_structure": "a calculated one from the Materials Project"}, "ground_state": {"method": "r²SCAN+U", "program": "dft", "energy_above_hull_meV_per_atom": 0, "magnetic_order": "antiferromagnetic"}, "notes_on_the_results": {"notes": ["Every transition is moved up by 1.78 eV, which makes the least direct gap 2.98 eV, as in HSE06. The band gap in HSE06 is 2.95 eV, and without phonons nothing is absorbed between the two.", "The transition across r²SCAN+U's least direct gap, at Γ, is forbidden or nearly so: its Kane energy 2|p|²/m is under 0.01 eV. No transition at that point up to 3.0 eV higher has a mean Kane energy of 1 eV.", "Some polarisation reaches 1 per μm at 3.14 eV, but from 3.40 to 4.05 eV none does, and only at 4.24 eV do they all. By axis, it is first reached at 4.24 eV along a, 4.09 eV along b and 3.14 eV along c. In between, the strongest absorption falls back to 0.45 per μm, at 3.93 eV.", "Up to 10 eV, the mean ε₂, smoothed, has 5 peaks, of which the lowest in energy and the most prominent are 0.24 at 4.4 eV, 1.1 at 5.5 eV, 3.7 at 7.4 eV and 2.2 at 8.7 eV.", "Sunlight (AM1.5G) offers 2.1 mA/cm² above the band gap of 2.95 eV, of which a film 500 nm thick on a mirror, with no reflection at its front, absorbs 0.7. With only the radiative loss of a perfect absorber with that gap, a film's efficiency would be 1.7%. That is as uncertain as the absorption near the edge.", "The shift exceeds the gap that it corrects, so the strength of the absorption near the edge is uncertain. Where that absorption is strong, the index is uncertain too, even at long wavelengths. In a magnet one shift for all transitions is crude, and those within an ion's own shell, which colour many such crystals, are missing.", "A weaker band lies below the main absorption, and the onset at 1 per μm may be either's."]}, "run_times": {"this_property": ["HSE06 single point with band energies (16 atoms, 36 k-points, bands at 3 k-points, spin-polarised): 66 s on 16 vCPUs (AMD EPYC).", "r²SCAN+U single point with independent-particle optics, 2 runs (16 atoms, 144 k-points, spin-polarised): 61 s (1 k-point for the optics, 42 empty bands) and 12 min (73 empty bands) on 16 vCPUs (AMD EPYC).", "Together these used 3.9 vCPU-hours."]}}